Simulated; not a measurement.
{"formula": "InSBr", "space_group": "P2_1/c", "property": "band gap", "method": {"name": "HSE06, without phonons or spin–orbit coupling, but for the values that name the coupling", "program": "dft", "known_error": "In our tests on 150 semiconductors to which it gave 1 to 4 eV, HSE06 missed the measured gap by 0.3 eV on average, and was up to about 1 eV too narrow in ionic ones."}, "values": {"band_gap_eV": 3.22, "gap_type": "direct", "valence_top_at": "Γ", "conduction_bottom_at": "Γ", "least_direct_gap_eV": 3.22, "band_gap_with_spin_orbit_eV": 3.21}, "structure": {"cell": {"a": 6.786, "b": 7.463, "c": 6.84, "beta": 112.97}, "sites": [["In", "4e", 0.0266, 0.1279, 0.2267], ["S", "4e", 0.2193, 0.1236, 0.971], ["Br", "4e", 0.2707, 0.6218, 0.026]], "relaxed_in": "r²SCAN+rVV10", "starting_structure": "a calculated one from the Open Quantum Materials Database"}, "ground_state": {"method": "r²SCAN+rVV10", "program": "dft", "energy_above_hull_meV_per_atom": 0, "band_gap_eV": 2.67, "magnetic_order": "none"}, "notes_on_the_results": {"notes": ["The gap with spin–orbit coupling is HSE06's, less the 0.01 eV that the coupling takes from the gap in r²SCAN on this structure."]}, "run_times": {"this_property": ["HSE06 single point with band energies (12 atoms, 36 k-points, bands at 7 k-points): 13 s on 16 vCPUs (Intel Xeon).", "r²SCAN single point, 2 runs (12 atoms): 12 s (120 k-points) and 13 s (36 k-points) on 4 vCPUs (Intel Xeon).", "r²SCAN single point with band energies (12 atoms, 36 k-points, bands at 84 k-points): 8 s on 16 vCPUs (Intel Xeon).", "r²SCAN single point with band energies (12 atoms, 36 k-points, bands at 15 k-points): 14 s on 4 vCPUs (Intel Xeon).", "r²SCAN+SOC single point with band energies (12 atoms, 36 k-points, with a search for the band edges over many further k-points): 11 s on 16 vCPUs (Intel Xeon).", "Together these used 11 vCPU-minutes.", "Of these, the runs added for a study of the band edges with spin–orbit coupling (methods run: r²SCAN, r²SCAN+SOC) used 7.7 vCPU-minutes.", "A calculation may also rest on runs that weren't added for it."]}}